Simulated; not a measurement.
{"material": "amorphous Nb₇₆Hf₂₄ oxide", "nominal_atomic_percent": {"Hf": 7.1, "Nb": 22.49, "O": 70.41}, "how_its_cells_were_made": "The learned potential PET-MAD-S 1.6 cooled 6 melts of about 98 atoms (starting temperature 3500 to 4000 K) at 78 to 89 K/ps, with its pressure corrected to DFT's, to 45% of their starting temperature, and then to 300 K in a few ps. VASP, in r²SCAN+rVV10 without spin, then relaxed each glass's atoms and volume at 0 K. Springs kept the hot anions from pairing. So fast a quench leaves more disorder than a real glass has, and the composition may really crystallise or unmix.", "cell": "Number 4 of 6. One cell's values scatter about the glass's.", "atoms_in_the_cell": {"Hf": 7, "Nb": 22, "O": 69}, "structure": {"method": "A learned potential's quench, last relaxed in r²SCAN+rVV10 by our DFT code.", "cubic_cell_side_angstrom": 11.175, "positions_angstrom": {"Hf": [[2.29, 6.2, 2.54], [7.42, 8.71, 7.73], [2.37, 9.7, 3.94], [3.93, 1.4, 2.83], [6.34, 2.97, 4.67], [6.95, 6.53, 4.8], [4.59, 9.24, 10.04]], "Nb": [[0.95, 2.86, 2.81], [8.47, 5.13, 7.29], [7.71, 4.55, 10.86], [10.08, 0.5, 4.96], [4.96, 8.79, 2.52], [9.63, 7.18, 9.96], [0.19, 3.16, 6.74], [10.28, 1.83, 10.04], [10.86, 8.82, 6.22], [5.69, 4.68, 1.87], [4.47, 8.24, 6.55], [8.28, 9.73, 3.49], [10.62, 10.49, 1.52], [3.44, 5.38, 6.02], [3.29, 2.16, 5.85], [5.76, 1.56, 10.86], [2.55, 1.1, 10.84], [8.62, 2.14, 1.9], [6.09, 1.01, 7.74], [1.91, 10.77, 7.02], [10.59, 5.66, 4.42], [1.43, 9.34, 9.8]], "O": [[2.86, 8.17, 9.81], [8.24, 10.95, 4.96], [8.13, 8.18, 9.61], [0.9, 10.13, 2.62], [3.11, 6.84, 7.11], [0.96, 2.04, 10.52], [11.17, 10.91, 6.41], [5.16, 6.28, 5.85], [9.38, 8.95, 7.28], [2.68, 0.15, 5.25], [4.03, 5.43, 1.77], [0.32, 3.94, 4.44], [7.17, 1.24, 0.86], [2.99, 10.36, 10.82], [6.55, 9.91, 2.81], [10.0, 2.03, 6.12], [6.82, 1.91, 6.36], [10.86, 3.16, 8.46], [3.94, 10.55, 2.92], [10.15, 4.68, 6.4], [1.84, 0.05, 8.9], [1.58, 1.66, 6.8], [2.64, 2.58, 4.02], [9.81, 0.91, 0.6], [6.28, 4.88, 3.7], [4.84, 1.5, 4.68], [5.5, 8.29, 8.48], [8.83, 5.65, 4.11], [2.7, 5.81, 4.4], [9.45, 0.28, 2.89], [4.56, 3.72, 5.83], [8.14, 8.09, 4.23], [7.89, 6.79, 6.77], [10.41, 2.91, 2.06], [7.82, 3.83, 1.62], [4.38, 1.0, 0.88], [5.45, 11.07, 9.79], [2.15, 3.97, 6.53], [7.07, 10.63, 7.67], [3.58, 9.73, 7.4], [0.27, 1.28, 3.99], [2.09, 1.59, 1.7], [5.15, 8.65, 0.68], [0.08, 8.03, 10.39], [9.81, 0.59, 8.95], [6.58, 2.12, 9.15], [7.94, 2.24, 3.65], [7.37, 4.41, 5.98], [4.22, 1.25, 7.26], [4.05, 8.72, 4.8], [9.88, 6.21, 8.46], [5.3, 2.87, 2.63], [9.35, 9.17, 1.78], [1.59, 4.36, 1.96], [5.79, 7.34, 3.24], [0.46, 10.47, 11.09], [0.32, 6.49, 3.0], [2.97, 8.12, 2.55], [1.61, 9.09, 5.67], [6.6, 5.83, 0.67], [8.88, 3.04, 10.65], [5.89, 3.53, 0.05], [10.3, 9.59, 4.57], [9.15, 5.81, 11.15], [0.84, 9.15, 7.97], [6.28, 8.5, 6.02], [7.59, 4.78, 8.95], [3.74, 2.1, 9.97], [10.97, 7.01, 5.71]]}}, "density": {"method": "The volume that VASP's r²SCAN+rVV10 gave after the learned potential's quench.", "known_error": "It was 4% from the measured density (root mean square) in 45 oxide glasses and dense films.", "g_per_cm3": 5.23}, "thermal_conductivity": {"method": "Calculated by the harmonic theory of Allen and Feldman, in r²SCAN+rVV10 without spin, by our plane-wave PAW DFT code. That relaxed the cell's atoms again at its volume, to 0.003 eV/Å, and found its force constants by perturbation theory, at 500 eV and Γ. They were interpolated to 4×4×4 wavevectors, with the long-ranged forces of the Born charges. A mode's diffusivity sums its couplings to the others by the heat flux, and we gave that sum's delta function a Gaussian's standard deviation of 1.1 meV, which is four spacings of the lower half of the modes. The modes have Bose–Einstein statistics, and the structure is frozen at every temperature. Anharmonicity, the long free paths of sound waves, any electrons' heat and a film's interfaces are left out.", "known_error": "It usually reads low, and it failed its check on films. For about 55 bulk oxide glasses at room temperature, it gave a median 0.8 of the measured value, and 0.65 to 1.1 for eight in ten. About a quarter of those were measured as diffusivities, which we multiplied by our own heat capacities. For 19 oxide and nitride films the median was 0.8 too, but that range was 0.5 to 1.6, and it predicted the changes between one laboratory's films no better than assuming none. In–Zn and In–Ga–Zn oxides read 0.45 to 0.75, and no oxide of Hf or Zr could be checked. Other temperatures are nearly unchecked, and the cold values can be much lower still, as Si₃N₄'s was at 100 K.", "at_300_k_w_per_m_k": 0.734, "along_x_y_and_z_at_300_k_w_per_m_k": [0.794, 0.714, 0.692], "by_temperature_w_per_m_k": {"100 K": 0.365, "150 K": 0.501, "200 K": 0.602, "250 K": 0.677, "300 K": 0.734, "400 K": 0.808, "500 K": 0.852, "600 K": 0.879}}, "dielectric_response": {"method": "Perturbation theory in r²SCAN+rVV10 by our DFT code, on a shifted 2×2×2 mesh, with the ions' part from the harmonic modes at Γ. One soft mode can dominate that part in a cell.", "known_error": "These weren't themselves checked against measurements. In 356 oxide cells both constants were a median 2% above those of a method in VASP, whose static constant erred by about 25% against measured oxides. That one was 1.6 to 1.8 times too high for five of nine films with much La or Zr, and only 0.4 to 0.6 of the four highest measured constants, those of Nb₂O₅, SrTa₂O₆, LaLuO₃ and a bismuth borate.", "electronic_dielectric_constant": 4.43, "static_dielectric_constant": 21.0, "mean_born_charges_e": {"Hf": 5.63, "Nb": 5.99, "O": -2.48}}, "run_times": ["r²SCAN+rVV10 relaxation, perturbation theory with a field and Allen–Feldman sums in our DFT code (98 atoms): 797 s on 16 vCPUs (AMD EPYC)."]}